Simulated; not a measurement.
{"formula": "AgTiVO5", "space_group": "C2/c", "property": "orbital make-up of the electronic states", "method": {"name": "r²SCAN, with Löwdin's projections of the states", "program": "our DFT code", "known_error": "In our tests on 61 crystals, our DFT code and VASP agreed within 0.05 eV on a centre and 1 point on a share nine times in ten, but another choice of orbitals often changes a share by 10 to 60% of itself, and typically moves a centre by 0.1 eV, or by 0.3 for an early metal's d and 0.7 for a metal's p."}, "notes": ["Our DFT code projects the states on free atoms' orbitals, made orthogonal by Löwdin's method, and our own script averages over energy, so counts and shares are approximate.", "A shell's centre is the mean energy of the middle 80% of its filled states, over all its element's atoms, and its marks are the means around their 10% and 90% points. Its count includes its share of the bonds, so a formally empty shell has one too.", "What a shell has below the lowest energy that is counted, as in the 2s bands of N, O and F, is left out, so its count can be short.", "Energies are from the valence-band top, and states are counted down to −12 eV. A shell may have gaps between its marks, so its centre is a mean and needn't be a level. Weight in a distant band can pull a mark far out, and the centre too.", "The shares of the highest filled and the lowest empty state are means over any states that are degenerate with them. Those within 0.3 eV can differ, since a flatter band nearby can outweigh that state.", "The rest of the states lies in shells that aren't named, such as most elements' outer s, or in no orbital, as between the atoms. Most metals' empty p shells aren't projected on, so their neighbours' counts and shares take in part of that weight.", "The remaining notes are on the crystal's structure and ground state.", "r²SCAN puts Cu's and Ag's filled d levels too high, so such a compound's gap is typically 0.8 to 1.5 eV too narrow, and can close."], "structure": {"cell": {"a": 6.849, "b": 8.91, "c": 7.201, "beta": 113.61}, "sites": [["Ag", "4e", 0, 0.3223, 0.25], ["Ti", "4a", 0, 0, 0], ["V", "4e", 0, 0.6787, 0.25], ["O", "4e", 0, 0.061, 0.25], ["O", "8f", 0.0977, 0.2067, 0.6161], ["O", "8f", 0.1994, 0.4328, 0.9123]], "relaxed_in": "r²SCAN", "starting_structure": "a calculated one from the Alexandria database"}, "values": {"filled_shells": {"Ag 4d": {"electrons_per_atom": 9.9, "centre_eV": -1.26, "lower_mark_eV": -3.1, "upper_mark_eV": -0.3}, "Ti 3d": {"electrons_per_atom": 1.9, "centre_eV": -4.07, "lower_mark_eV": -5.2, "upper_mark_eV": -1.4}, "V 3d": {"electrons_per_atom": 2.9, "centre_eV": -4.47, "lower_mark_eV": -5.3, "upper_mark_eV": -2.2}, "O 2p": {"electrons_per_atom": 4.8, "centre_eV": -3.38, "lower_mark_eV": -5.1, "upper_mark_eV": -1.1}}, "shares_within_0.3_eV_of_the_valence_band_top_percent": {"Ag 4d": 57, "O 2p": 34, "Ti 3d": 4, "V 3d": 3, "the rest": 2}, "shares_within_0.3_eV_of_the_conduction_band_bottom_percent": {"Ti 3d": 53, "V 3d": 37, "O 2p": 8, "the rest": 1}, "shares_of_the_highest_filled_state_percent": {"Ag 4d": 53, "O 2p": 42, "V 3d": 2, "Ti 3d": 1, "the rest": 2}, "shares_of_the_lowest_empty_state_percent": {"Ti 3d": 59, "V 3d": 38, "O 2p": 2, "Ag 4d": 1, "the rest": 1}}, "ground_state": {"method": "r²SCAN", "program": "our DFT code", "energy_above_hull_meV_per_atom": 27, "magnetic_order": "none"}, "run_times": {"this_property": ["Our DFT code, r²SCAN single point with density of states (16 atoms, 100 k-points, 1,089-point k-mesh for the density of states): 31 s on 16 vCPUs (AMD EPYC)."]}}